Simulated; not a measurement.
{"formula": "LiCo(CO3)2", "space_group": "R-3", "property": "electric field gradients and quadrupole couplings", "method": {"name": "r²SCAN+U (U = 2.3 eV on Co)", "program": "dft", "known_error": "In our tests on 74 crystals, none a known magnet or with a U, 83 quadrupole couplings lay typically 10% from the measured ones, but small ones can be far off, and in four salts with nearly degenerate d orbitals Fe's Mössbauer splittings were mostly 1.6 to 3 times too large."}, "notes": ["The gradients are for atoms at rest. Vzz is the tensor's principal value of largest size. A coupling is the size of eQVzz/h, for the isotope's tabulated quadrupole moment Q (Stone, IAEA, INDC(NDS)-0833, 2021).", "The remaining notes are on the crystal's structure and ground state.", "In a compound of low-spin Fe, Co or Ni without moments, the gap in r²SCAN+U can be too wide as well as too narrow."], "caution": "Some of these results are doubtful; see the notes after them.", "values": {"sites": {"Li": {"Vzz_1e21_V_per_m2": -0.097, "asymmetry": 0.0, "isotope": "7Li", "quadrupole_coupling_size_MHz": 0.094, "highest_NQR_line_MHz": 0.047}, "Co": {"Vzz_1e21_V_per_m2": 0.146, "asymmetry": 0.03, "Vzz_axis": "along c", "isotope": "59Co", "quadrupole_coupling_size_MHz": 1.48, "highest_NQR_line_MHz": 0.318}, "C": {"Vzz_1e21_V_per_m2": 2.9, "asymmetry": 0.0}, "O": {"Vzz_1e21_V_per_m2": 12.5, "asymmetry": 0.89, "isotope": "17O", "quadrupole_coupling_size_MHz": 7.72, "highest_NQR_line_MHz": 2.08}}}, "structure": {"cell": {"a": 4.493, "c": 14.623}, "sites": [["Li", "3a", 0, 0, 0], ["Co", "3b", 0, 0, 0.5], ["C", "6c", 0, 0, 0.2412], ["O", "18f", 0.0184, 0.2942, 0.2429]], "relaxed_in": "r²SCAN+U (U = 2.3 eV on Co)", "starting_structure": "a calculated one from the Materials Project"}, "ground_state": {"method": "r²SCAN+U", "program": "dft", "energy_above_hull_meV_per_atom": 4, "magnetic_order": "none"}, "notes_on_the_results": {"notes": ["By Löwdin's projections, Co's d orbitals hold 7.21 electrons, and dxy + dx²−y² − (dxz + dyz)/2 − dz² is +0.04, with z along the axis of Vzz. These counts move charge from anions to cations, so they compare only between sites with like neighbours, and to about 0.03 electron. A positive imbalance makes Vzz more positive, but uneven p orbitals, which aren't counted, often outweigh it.", "Where the asymmetry is near 1, Vzz's sign and axis say little.", "The remaining notes are on the crystal's structure and ground state.", "The crystal's relaxation began in space group P-1 with 10 atoms in the primitive cell, and ended within 0.03 Å of the higher symmetry of space group R-3."]}, "run_times": {"this_property": ["r²SCAN+U single point with electric field gradients (10 atoms, 480 k-points): 10 s on 16 vCPUs (Intel Xeon).", "r²SCAN+U single point (10 atoms, 480 k-points): 14 s on 16 vCPUs (Intel Xeon).", "Together these used 6.4 vCPU-minutes."]}}